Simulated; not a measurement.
{"formula": "TmBi2O4Cl", "space_group": "P4/mmm", "property": "relaxed structure and formation energy", "method": {"name": "r²SCAN", "program": "our DFT code", "known_error": "On compounds of trivalent lanthanides with 4f in the core in our tests, it missed measured volumes by 1.5% and five formation enthalpies by 0.1 eV per atom on average. Its competing phases and elements may have used one too. Put on one zero, their energies agreed within 0.13 meV per atom in nine of ten, but about one magnetic run in fifty ended in another state."}, "notes": ["A learned potential took the relaxation's first steps, and DFT finished it. No distortion of lower symmetry was looked for, except any that an order of spins or orbitals brings, so the crystal may be unstable against one.", "The values with spin–orbit coupling rest on a further run, with no atom moved. All the others leave it out. In our tests on four compounds of Pb, formation energies lay 0.12 eV per atom below measured enthalpies on average without the coupling, and 0.03 below with it.", "The hull is built from a list of measured and predicted phases of these elements, in the same method. Most of those were relaxed by a learned potential and then loosely by DFT, which in a few left the potential's cell as it was.", "Our list of phases has no other structure of this formula, so none was compared.", "Tm is calculated as trivalent, with its 4f electrons held in the core, so their moment and levels are left out. Its PAW file is pslibrary's, regenerated with an added f projector that was set by agreement with VASP.", "The gap in r²SCAN is typically 20 to 30% too narrow, by our tests.", "With spin–orbit coupling a gap in r²SCAN is usually too narrow, so it needn't be nearer the real one than the gap without.", "Its values with spin–orbit coupling are our DFT code's without it, plus the changes that VASP finds in r²SCAN, since our DFT code can't add it with our PAW files that hold 4f electrons in the core."], "values": {"formation_energy_eV_per_atom": -2.266, "energy_above_hull_meV_per_atom": 0, "band_gap_eV": 1.94, "gap_is_direct": false, "least_direct_gap_eV": 2.18, "density_g_per_cm3": 8.68, "volume_Å3_per_atom": 16.4, "magnetic_order_without_4f_moments": "none", "formation_energy_with_spin_orbit_eV_per_atom": -2.174, "band_gap_with_spin_orbit_eV": 1.78, "least_direct_gap_with_spin_orbit_eV": 2.03, "dimensions_of_bonding": 3, "is_polar": false, "nearest_neighbours_Å": {"Bi–O": 2.22, "Tm–O": 2.34, "Bi–Cl": 3.37}, "neighbours": {"Tm": "8 O at 2.34 Å [TmO₈ cube]", "Bi": "4 O at 2.22 Å and 4 Cl at 3.37 Å", "O": "2 Bi at 2.22 Å and 2 Tm at 2.34 Å", "Cl": "8 Bi at 3.37 Å"}, "shortest_distances_of_other_pairs_Å": {"Tm–Bi": 3.66, "Tm–Tm": 3.83, "Bi–Bi": 3.83}, "lowest_mixture_of_other_formulas": [{"formula": "Bi4O5Cl2", "space_group": "P2_1", "share_of_atoms": 0.688, "formation_energy_eV_per_atom": -1.378, "structure_is_by_analogy": true}, {"formula": "Tm2O3", "space_group": "Ia-3", "share_of_atoms": 0.312, "formation_energy_eV_per_atom": -4.005, "structure_is_from": "the Materials Project"}], "energy_above_that_mixture_meV_per_atom": -67}, "measured": ["Measured at an unlisted temperature: a = 3.833 Å and c = 8.868 Å (Schmidt et al., Zeitschrift für anorganische und allgemeine Chemie 626, 125, 2000; COD 1526504). The relaxed volume is 0.7% larger. In the measured cell, the relaxed fractional coordinates put every atom within 0.05 Å of its measured place.", "Measured: volume 16.29 Å³/atom (diffraction)."], "structure": {"cell": {"a": 3.83, "c": 8.946}, "sites": [["Tm", "1a", 0, 0, 0], ["Bi", "2h", 0.5, 0.5, 0.2756], ["O", "4i", 0, 0.5, 0.1502], ["Cl", "1b", 0, 0, 0.5]], "relaxed_in": "r²SCAN", "before_relaxation": {"source": "a measured one from the Crystallography Open Database", "space_group": "P4/mmm", "cell": {"a": 3.833, "c": 8.868}, "sites": [["Tm", "1a", 0, 0, 0], ["Bi", "2h", 0.5, 0.5, 0.2803], ["O", "4i", 0, 0.5, 0.151], ["Cl", "1b", 0, 0, 0.5]]}}, "notes_on_the_results": {"notes": ["The formation energy is relative to hcp Tm (with weak ferromagnetic 5d moments in r²SCAN; another order or stacking of that metal may lie slightly lower), rhombohedral Bi, O₂ molecules and Cl₂ molecules.", "The relaxed crystal is itself among the listed phases, one from the Materials Project, and the Materials Project or the COD lists a sample in its space group.", "Formation energies here have false steps from one lanthanide to the next. In our tests against measurement, and relative to La₂O₃, the sesquioxides in plain r²SCAN are bound too weakly by 0.4 eV for each Pr, 0.25 for Nd and 0.1 for Sm, and too strongly for Tb to Tm. The steps are smaller in alloys. The energy above the hull mostly cancels these steps. These calculations overstate the lanthanides' contraction. In our r²SCAN tests against measured cells, insulators' volumes were typically 2% too large with Pr or Nd and 1 to 2% too small with Dy to Tm, against 0.5% too large with Y, La or Lu.", "No moments survive from a start with parallel spins.", "The band gap is indirect, from R to Γ. The least direct gap lies at Γ.", "In VASP's r²SCAN, the gap with spin–orbit coupling is 1.76 eV, against 1.92 eV without it. Its band edges weren't searched for again with spin–orbit coupling, so its gap with that may be too wide."]}, "run_times": {"relaxation_and_ground_state": ["Our DFT code, r²SCAN single point (8 atoms, 72 k-points, spin-polarised): 5 s on 4 vCPUs (AMD EPYC).", "Our DFT code, r²SCAN relaxation, 2 runs (8 atoms): 6 s (72 k-points, 6 steps) and 9 s (294 k-points, 2 steps) on 4 vCPUs (AMD EPYC).", "Our DFT code, r²SCAN single point with band energies, 3 runs (8 atoms, 72 k-points): from 4 s (bands at 14 k-points) to 8 s (bands at 64 k-points) on 4 vCPUs (AMD EPYC), summing to 16 s."]}}